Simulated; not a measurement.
{"formula": "ZrTiFe", "space_group": "Imma", "property": "Bader charges", "method": {"name": "r²SCAN, with Bader's analysis of the density", "program": "our DFT code", "known_error": "In our tests on over 100 crystals, our DFT code's and VASP's mean charges of an element differed by 0.01 e in the median, and by about 0.3 e at most, in perchlorates, where our DFT code's match a calculation with all the electrons."}, "notes": ["A Bader charge is not an oxidation state: in a salt it's usually smaller, and in an alloy it also counts how the atoms share the space.", "Our own script averages the atoms' charges, and gives any maximum of the density on a bond between two like atoms of a non-metal or metalloid to those atoms.", "Electrons between the atoms, as in an electride, count as an atom's unless the density has a maximum there.", "The remaining notes are on the crystal's structure and ground state.", "r²SCAN puts the magnetic metals Cr, Fe and Co too low in energy beside many of their compounds, so one that has been made can seem unstable, most of all where that element is among its competing phases.", "r²SCAN can give a metal moments that are too large, or that the real one lacks, and can choose the wrong order."], "structure": {"cell": {"a": 5.209, "b": 5.462, "c": 7.126}, "sites": [["Zr", "4e", 0, 0.25, 0.6178], ["Ti", "4a", 0, 0, 0], ["Fe", "4c", 0.25, 0.25, 0.25]], "relaxed_in": "r²SCAN", "starting_structure": "a calculated one from the Alexandria database"}, "values": {"mean_charges_e": {"Zr": 0.97, "Ti": 0.52, "Fe": -1.49}, "mean_basin_volumes_Å3": {"Zr": 17.0, "Ti": 13.8, "Fe": 19.9}}, "ground_state": {"method": "r²SCAN", "program": "our DFT code", "energy_above_hull_meV_per_atom": 42, "magnetic_order": "ferrimagnetic"}, "run_times": {"this_property": ["Our DFT code, r²SCAN single point with Bader charges (6 atoms, 1,024 k-points, spin-polarised): 36 s on 16 vCPUs (AMD EPYC)."]}}